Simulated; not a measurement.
{"series": "A free film of tetragonal (P4₂/nmc) HfO2 with (101) faces, 6 layers of cations thick, at its crystal's own lattice, with both faces ended alike, doped with 1 × (1 Ti for Hf) in the cell", "what_changes": "the ending", "about": "These values are gathered from the members' own records, and the series may have further members that aren't given here. A pair of members is compared in the methods that have both. The methods disagree on it if two put it in opposite orders, each by more than any stated margin, and it's otherwise too close to tell if one is within that margin. Signs are counted likewise. A percentage is null where the mean size is within the margin. Agreement between methods doesn't show that they're right.", "quantities": [{"quantity": "the segregation energy from the middle to the second layer, in eV for each atom of the first-named dopant", "methods_and_checks": ["Single points, in VASP unless another code is named, on r²SCAN+rVV10 structures that the learned potential PET-MAD searched, at 0 K with static nuclei. One-shot HSE06 is HSE06's energy and levels on r²SCAN+rVV10's orbitals, without self-consistency. Each member is in the lowest form that was found to keep its phase and its dopants' depth, and their sites in those needn't be alike. r²SCAN+rVV10's segregation energies, against 4 estimated from annealed surfaces (Y in ZrO2 and Al2O3, Ca in MgO and Mg in Al2O3): 143% off on average (our mark is 50%), and 3 are too large in size; 4 of 4 have the right sign. This missed our marks. Their trends across dopants, and the solution energies, are unchecked. A search with twice the effort, from another seed, found a lower form, by over 0.05 eV a cell, in 3 of 35 of the dopants' depths that keep their phase. The largest gain was 1.05 eV a cell, or 70% of their mean solution energy."], "members": [{"member": "bare", "note": "The film leaves its phase with the dopants in the top layer, so no value here counts from that. The undoped film may have such a lower form too, whether or not its own record has found one, so this doesn't show that the dopants cause it.", "r²SCAN+rVV10": -0.063, "r²SCAN": -0.085, "PBEsol": -0.083, "LDA": -0.093, "one-shot HSE06": -0.133}, {"member": "2 × (H2O taken up) on each face", "note": "The film leaves its phase with the dopants in the top layer, so no value here counts from that. The undoped film may have such a lower form too, whether or not its own record has found one, so this doesn't show that the dopants cause it.", "r²SCAN+rVV10": -0.149, "r²SCAN": -0.176, "PBEsol": -0.133, "LDA": -0.073, "one-shot HSE06": -0.184}], "agreement": {"margin": 0.03, "all methods": {"on_each_member's_sign": {"agree": 2, "disagree": 0}, "on_each_pair's_order": {"agree": 0, "disagree": 0, "too_close_to_tell": 1}}, "r²SCAN against r²SCAN+rVV10": {"on_each_member's_sign": {"agree": 2, "disagree": 0}, "on_each_pair's_order": {"agree": 1, "disagree": 0}, "mean_difference": -0.0245, "mean_absolute_difference_as_percent_of_the_mean_size": 23.1, "mean_absolute_difference_in_changes_between_members_as_percent_of_their_mean_size": 5.8}, "PBEsol against r²SCAN+rVV10": {"on_each_member's_sign": {"agree": 2, "disagree": 0}, "on_each_pair's_order": {"agree": 1, "disagree": 0}, "mean_difference": -0.002, "mean_absolute_difference_as_percent_of_the_mean_size": 17.0, "mean_absolute_difference_in_changes_between_members_as_percent_of_their_mean_size": 41.9}, "LDA against r²SCAN+rVV10": {"on_each_member's_sign": {"agree": 2, "disagree": 0}, "on_each_pair's_order": {"agree": 0, "disagree": 0, "too_close_to_tell": 1}, "mean_difference": 0.023, "mean_absolute_difference_as_percent_of_the_mean_size": 50.0, "mean_absolute_difference_in_changes_between_members_as_percent_of_their_mean_size": 123.3}, "one-shot HSE06 against r²SCAN+rVV10": {"on_each_member's_sign": {"agree": 2, "disagree": 0}, "on_each_pair's_order": {"agree": 1, "disagree": 0}, "mean_difference": -0.0525, "mean_absolute_difference_as_percent_of_the_mean_size": 49.5, "mean_absolute_difference_in_changes_between_members_as_percent_of_their_mean_size": 40.7}}}, {"quantity": "the solution energy in the middle, against the dopants' and the host's own compounds, in eV for each atom of the first-named dopant", "methods_and_checks": ["Single points, in VASP unless another code is named, on r²SCAN+rVV10 structures that the learned potential PET-MAD searched, at 0 K with static nuclei. One-shot HSE06 is HSE06's energy and levels on r²SCAN+rVV10's orbitals, without self-consistency. Each member is in the lowest form that was found to keep its phase and its dopants' depth, and their sites in those needn't be alike. r²SCAN+rVV10's segregation energies, against 4 estimated from annealed surfaces (Y in ZrO2 and Al2O3, Ca in MgO and Mg in Al2O3): 143% off on average (our mark is 50%), and 3 are too large in size; 4 of 4 have the right sign. This missed our marks. Their trends across dopants, and the solution energies, are unchecked. A search with twice the effort, from another seed, found a lower form, by over 0.05 eV a cell, in 3 of 35 of the dopants' depths that keep their phase. The largest gain was 1.05 eV a cell, or 70% of their mean solution energy."], "members": [{"member": "bare", "note": "The film leaves its phase with the dopants in the top layer, so no value here counts from that. The undoped film may have such a lower form too, whether or not its own record has found one, so this doesn't show that the dopants cause it.", "r²SCAN+rVV10": 0.189, "r²SCAN": 0.182, "PBEsol": 0.163, "LDA": 0.193, "one-shot HSE06": 0.242}, {"member": "2 × (H2O taken up) on each face", "note": "The film leaves its phase with the dopants in the top layer, so no value here counts from that. The undoped film may have such a lower form too, whether or not its own record has found one, so this doesn't show that the dopants cause it.", "r²SCAN+rVV10": 0.134, "r²SCAN": 0.144, "PBEsol": 0.112, "LDA": 0.095, "one-shot HSE06": 0.194}], "agreement": {"margin": 0.03, "all methods": {"on_each_member's_sign": {"agree": 2, "disagree": 0}, "on_each_pair's_order": {"agree": 1, "disagree": 0}}, "r²SCAN against r²SCAN+rVV10": {"on_each_member's_sign": {"agree": 2, "disagree": 0}, "on_each_pair's_order": {"agree": 1, "disagree": 0}, "mean_difference": 0.0015, "mean_absolute_difference_as_percent_of_the_mean_size": 5.3, "mean_absolute_difference_in_changes_between_members_as_percent_of_their_mean_size": 30.9}, "PBEsol against r²SCAN+rVV10": {"on_each_member's_sign": {"agree": 2, "disagree": 0}, "on_each_pair's_order": {"agree": 1, "disagree": 0}, "mean_difference": -0.024, "mean_absolute_difference_as_percent_of_the_mean_size": 14.9, "mean_absolute_difference_in_changes_between_members_as_percent_of_their_mean_size": 7.3}, "LDA against r²SCAN+rVV10": {"on_each_member's_sign": {"agree": 2, "disagree": 0}, "on_each_pair's_order": {"agree": 1, "disagree": 0}, "mean_difference": -0.0175, "mean_absolute_difference_as_percent_of_the_mean_size": 13.3, "mean_absolute_difference_in_changes_between_members_as_percent_of_their_mean_size": 78.2}, "one-shot HSE06 against r²SCAN+rVV10": {"on_each_member's_sign": {"agree": 2, "disagree": 0}, "on_each_pair's_order": {"agree": 1, "disagree": 0}, "mean_difference": 0.0565, "mean_absolute_difference_as_percent_of_the_mean_size": 35.0, "mean_absolute_difference_in_changes_between_members_as_percent_of_their_mean_size": 12.7}}}]}